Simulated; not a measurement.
{"formula": "AgRuO4", "space_group": "P-1", "property": "relaxed structure and formation energy", "method": {"name": "r²SCAN", "program": "dft", "known_error": "On oxides and halides in our tests, it missed measured formation enthalpies by 0.07 eV per atom and volumes by 1% on average. Its competing phases and elements may have used any of our builds. Put on one zero, their energies agreed within 0.13 meV per atom in nine of ten, but about one magnetic run in fifty ended in another state."}, "notes": ["A learned potential took the relaxation's first steps, and DFT finished it. No distortion of lower symmetry was looked for, except any that an order of spins or orbitals brings, so the crystal may be unstable against one.", "The hull is built from a list of measured and predicted phases of these elements, in the same method. Most of those were relaxed by a learned potential and then loosely by DFT, which in a few left the potential's cell as it was.", "In our tests the cohesive energies of 22 transition metals missed by 0.4 eV per atom on average, and a compound carries its elements' errors in proportion.", "A label such as O1 counts that element's sites, in the structure's order.", "The formation energy is relative to fcc Ag, hcp Ru and O₂ molecules.", "The calculation leaves out spin–orbit coupling, which is strong on Ru, and can change or remove the moments, and with them the order and any gap.", "r²SCAN can choose the wrong magnetic order, or give one to a crystal that really has none."], "caution": "Some of these results are doubtful; see the notes after them.", "values": {"formation_energy_eV_per_atom": -0.629, "energy_above_hull_meV_per_atom": 49, "cohesive_energy_eV_per_atom": 4.05, "band_gap_eV": 0.38, "gap_is_direct": false, "least_direct_gap_eV": 0.44, "density_g_per_cm3": 6.0, "volume_Å3_per_atom": 12.6, "magnetic_order": "antiferromagnetic", "kind_of_order_is_decided_in_this_method": true, "net_moment_μB_per_formula_unit": 0.0, "dimensions_of_bonding": 3, "is_polar": false, "nearest_neighbours_Å": {"O–O": 1.41, "Ru–O": 1.76, "Ag–O": 2.2}, "neighbours": {"Ag": "5 O at 2.20 to 2.37 Å [distorted AgO₅ square pyramid]", "Ru": "6 O at 1.76 to 2.16 Å [RuO₆ octahedron, uneven bonds, angles 73 to 105°; 1 more O at 2.84 Å]", "O1": "2 Ru at 1.88 and 2.04 Å and 1 Ag at 2.20 Å", "O2": "1 Ru at 1.76 Å and 2 Ag at 2.24 and 2.27 Å", "O3": "2 Ru at 1.83 and 2.16 Å and 1 Ag at 2.36 Å", "O4": "1 O at 1.41 Å, 1 Ru at 1.98 Å (O–O–Ru 112°) and 1 Ag at 2.37 Å"}, "shortest_distances_of_other_pairs_Å": {"Ru–Ru": 3.05, "Ag–Ru": 3.48, "Ag–Ag": 3.51}, "lowest_mixture_of_other_formulas": [{"formula": "Ag2Ru2O7", "space_group": "Fd-3m", "share_of_atoms": 0.917, "formation_energy_eV_per_atom": -0.737, "structure_is_by_analogy": true}, {"formula": "O2", "space_group": "C2/m", "share_of_atoms": 0.083, "formation_energy_eV_per_atom": -0.028, "structure_is_from": "the Materials Project"}], "energy_above_that_mixture_meV_per_atom": 49}, "structure": {"cell": {"a": 4.906, "b": 5.379, "c": 6.427, "alpha": 68.25, "beta": 74.35, "gamma": 88.49}, "sites": [["Ag", "2i", 0.146, 0.3538, 0.296], ["Ru", "2i", 0.2961, 0.0986, 0.832], ["O", "2i", -0.0021, 0.1627, 0.0928], ["O", "2i", 0.1991, 0.3788, 0.6229], ["O", "2i", 0.4252, 0.7666, 0.0898], ["O", "2i", 0.4381, -0.0006, 0.4131]], "relaxed_in": "r²SCAN", "before_relaxation": {"source": "a calculated one from the Alexandria database", "space_group": "P-1", "cell": {"a": 5.034, "b": 5.436, "c": 6.447, "alpha": 68.56, "beta": 75.55, "gamma": 87.68}, "sites": [["Ag", "2i", 0.1564, 0.3713, 0.2898], ["Ru", "2i", 0.2911, 0.0883, 0.8394], ["O", "2i", 0.0046, 0.1579, 0.0963], ["O", "2i", 0.2072, 0.3832, 0.6288], ["O", "2i", 0.4242, 0.773, 0.0787], ["O", "2i", 0.446, 0.0059, 0.4076]]}}, "notes_on_the_results": {"notes": ["Through its 5 O, Ag shares an edge with 1 Ag, and corners with 7 Ru. Through its 6 O, Ru shares edges with 2 Ru, and corners with 7 Ag.", "Another structure of this formula, one from the Materials Project in space group I4_1/a, lies 32 meV per atom below the crystal. That structure has a formation energy of −0.661 eV per atom and 12.8 Å³ per atom, and is listed with 12 atoms in its primitive cell. On its own mesh of k-points, that structure's gap is zero in r²SCAN.", "The band gap is indirect, from a point near k = (−0.31, 0.17, 0.4) to a point near k = (−0.03, 0.32, 0.21). The least direct gap lies at the zone-boundary point k = (0, 0.5, 0.5). Here k is in the reciprocal axes of the conventional cell.", "Without a U, the gap in r²SCAN of a compound with moments on an open d shell can be several times too narrow."]}, "run_times": {"relaxation_and_ground_state": ["The learned potential PET-MAD, first guess at the structure, which DFT may not use (12 atoms): 16 s on 4 vCPUs (Intel Xeon).", "r²SCAN single point (12 atoms, 72 k-points, spin-polarised): 26 s on 4 vCPUs (Intel Xeon).", "r²SCAN single point, 20 runs: from 6 s (12 atoms, 200 k-points, spin-polarised, light settings) to 48 s (12 atoms, 280 k-points, spin-polarised) on 16 vCPUs, summing to 6.6 min.", "r²SCAN relaxation, 2 runs (12 atoms, spin-polarised): 73 s (120 k-points, 10 steps) and 2.0 min (280 k-points, 11 steps) on 16 vCPUs (Intel Xeon).", "r²SCAN single point with band energies, 3 runs (12 atoms, 280 k-points, spin-polarised): from 27 s (bands at 476 k-points) to 46 s (bands at 45 k-points) on 16 vCPUs, summing to 1.8 min.", "Together these used 3.2 vCPU-hours."]}}